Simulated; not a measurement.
{"formula": "PbBi4Te7", "space_group": "P-3m1", "property": "orbital make-up of the electronic states", "method": {"name": "r²SCAN+rVV10, with Löwdin's projections of the states", "program": "our DFT code", "known_error": "In our tests on 61 crystals, our DFT code and VASP agreed within 0.05 eV on a centre and 1 point on a share nine times in ten, but another choice of orbitals often changes a share by 10 to 60% of itself, and typically moves a centre by 0.1 eV, or by 0.3 for an early metal's d and 0.7 for a metal's p."}, "notes": ["Our DFT code projects the states on free atoms' orbitals, made orthogonal by Löwdin's method, and our own script averages over energy, so counts and shares are approximate.", "A shell's centre is the mean energy of the middle 80% of its filled states, over all its element's atoms, and its marks are the means around their 10% and 90% points. Its count includes its share of the bonds, so a formally empty shell has one too.", "Energies are from the valence-band top, and states are counted down to −17 eV. A shell may have gaps between its marks, so its centre is a mean and needn't be a level. Weight in a distant band can pull a mark far out, and the centre too.", "The shares of the highest filled and the lowest empty state are means over any states that are degenerate with them. Those within 0.3 eV can differ, since a flatter band nearby can outweigh that state.", "The rest of the states lies in shells that aren't named, such as most elements' outer s, or in no orbital, as between the atoms.", "These states are calculated without spin–orbit coupling, which would split Bi 6p, Pb 6p and Te 5p, and could mix or swap the make-up of the band edges.", "The remaining notes are on the crystal's structure and ground state.", "The ground state's two gaps alone don't show whether spin–orbit coupling has inverted the bands.", "Without spin–orbit coupling, the gap in r²SCAN+rVV10 of a compound of Pb, Bi or Po can be far wider than the real one, as it is in PbTe and Bi₂Te₃.", "With spin–orbit coupling a gap in r²SCAN+rVV10 is usually too narrow, unless the bands are inverted, so it needn't be nearer the real one than the gap without."], "values": {"filled_shells": {"Pb 6s": {"electrons_per_atom": 1.9, "centre_eV": -7.73, "lower_mark_eV": -10.5, "upper_mark_eV": -2.1}, "Pb 6p": {"electrons_per_atom": 1.8, "centre_eV": null, "lower_mark_eV": null, "upper_mark_eV": -1.4}, "Bi 6s": {"electrons_per_atom": 2.0, "centre_eV": -10.88, "lower_mark_eV": -12.9, "upper_mark_eV": -4.8}, "Bi 6p": {"electrons_per_atom": 2.6, "centre_eV": null, "lower_mark_eV": null, "upper_mark_eV": -1.8}, "Te 5s": {"electrons_per_atom": 1.9, "centre_eV": -10.78, "lower_mark_eV": -12.5, "upper_mark_eV": -7.6}, "Te 5p": {"electrons_per_atom": 4.4, "centre_eV": -2.27, "lower_mark_eV": -4.9, "upper_mark_eV": -0.7}}, "shares_within_0.3_eV_of_the_valence_band_top_percent": {"Te 5p": 80, "Bi 6s": 7, "Bi 6p": 7, "Te 5s": 2, "Pb 6s": 2, "Pb 6p": 1, "the rest": 2}, "shares_within_0.3_eV_of_the_conduction_band_bottom_percent": {"Bi 6p": 62, "Te 5p": 18, "Te 5s": 11, "Pb 6p": 4, "Bi 6s": 1, "the rest": 4}, "shares_of_the_highest_filled_state_percent": {"Te 5p": 83, "Bi 6s": 10, "Pb 6s": 1, "Bi 6p": 1, "Te 5s": 1, "the rest": 3}, "shares_of_the_lowest_empty_state_percent": {"Bi 6p": 62, "Te 5s": 19, "Te 5p": 11, "Pb 6p": 4, "Bi 6s": 1, "the rest": 4}}, "structure": {"cell": {"a": 4.423, "c": 24.685}, "sites": [["Pb", "1a", 0, 0, 0], ["Bi", "2d", "1/3", "2/3", 0.1616], ["Bi", "2d", "1/3", "2/3", 0.4179], ["Te", "1b", 0, 0, 0.5], ["Te", "2c", 0, 0, 0.2299], ["Te", "2d", "1/3", "2/3", 0.651], ["Te", "2d", "1/3", "2/3", 0.9207]], "relaxed_in": "r²SCAN+rVV10", "starting_structure": "a calculated one from the Materials Project"}, "ground_state": {"method": "r²SCAN+rVV10", "program": "our DFT code", "energy_above_hull_meV_per_atom": 1, "magnetic_order": "none"}, "notes_on_the_results": {"notes": ["Part of Pb 6p lies far down, among the s bands, which pull its lower mark down to −10.7 eV, and can pull its centre too, which comes out at −3.56 eV, so neither is given as a value.", "Part of Bi 6p lies far down, among the s bands, which pull its lower mark down to −8.9 eV, and can pull its centre too, which comes out at −3.57 eV, so neither is given as a value."]}, "run_times": {"this_property": ["Our DFT code, r²SCAN+rVV10 single point with density of states (12 atoms, 192 k-points, 675-point k-mesh for the density of states): 35 s on 16 vCPUs (AMD EPYC)."]}}